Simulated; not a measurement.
{"formula": "Nb", "space_group": "Im-3m", "property": "orbital make-up of the electronic states", "method": {"name": "r²SCAN, with Löwdin's projections of the states", "program": "our DFT code", "known_error": "In our tests on 61 crystals, our DFT code and VASP agreed within 0.05 eV on a centre and 1 point on a share nine times in ten, but another choice of orbitals often changes a share by 10 to 60% of itself, and typically moves a centre by 0.1 eV, or by 0.3 for an early metal's d and 0.7 for a metal's p."}, "notes": ["Our DFT code projects the states on free atoms' orbitals, made orthogonal by Löwdin's method, and our own script averages over energy, so counts and shares are approximate.", "A shell's centre is the mean energy of the middle 80% of its filled states, over all its element's atoms, and its marks are the means around their 10% and 90% points. Its count includes its share of the bonds, so a formally empty shell has one too.", "Energies are from the Fermi level, and states are counted down to −17 eV. A shell may have gaps between its marks, so its centre is a mean and needn't be a level. Weight in a distant band can pull a mark far out, and the centre too.", "Densities of states are of both spins, and are converged to about 5%, except beside narrow peaks and in dips. Those at the Fermi level are averaged over about 0.1 eV, so beside a steep edge they take in its tail.", "The rest of the states lies in shells that aren't named, such as most elements' outer s, or in no orbital, as between the atoms. Most metals' empty p shells aren't projected on, so their neighbours' counts and shares take in part of that weight."], "structure": {"cell": {"a": 3.302}, "sites": [["Nb", "2a", 0, 0, 0]], "relaxed_in": "r²SCAN", "starting_structure": "a calculated one from the Open Quantum Materials Database"}, "values": {"filled_shells": {"Nb 4d": {"electrons_per_atom": 4.2, "centre_eV": -1.64, "lower_mark_eV": -3.2, "upper_mark_eV": -0.3}}, "states_at_the_fermi_level_per_eV_per_atom": 1.42, "mean_states_per_eV_per_atom_in_ranges_from_the_fermi_level": {"−1.5 to 0 eV": 1.55, "−0.3 to 0 eV": 1.92, "0 to 0.3 eV": 1.19, "0 to 1.5 eV": 0.64}, "shares_at_the_fermi_level_percent": {"Nb 4d": 86, "the rest": 14}, "states_at_the_fermi_level_per_eV_per_atom_of_its_element": {"Nb 4d": 1.22}}, "ground_state": {"method": "r²SCAN", "program": "our DFT code", "energy_above_hull_meV_per_atom": 0, "magnetic_order": "none"}, "notes_on_the_results": {"notes": ["Within 1.5 eV of the Fermi level the density of states, per eV and atom and averaged over about 0.1 eV, is highest (2.26) at −1.45 eV. It stays above half of that from −1.73 to −0.93 eV, which reaches beyond those 1.5 eV. Within 1.5 eV of the Fermi level it is lowest (0.43) at +1.20 eV.", "The remaining notes are on the crystal's structure and ground state.", "The crystal's relaxation began in space group R-3m with 1 atom in the primitive cell, and ended within 0.03 Å of the higher symmetry of space group Im-3m."]}, "run_times": {"this_property": ["Our DFT code, r²SCAN single point with density of states (1 atom, 15×15×15 k-mesh, 28×28×28 k-mesh for the density of states): 13 s on 4 vCPUs (Intel Xeon)."]}}